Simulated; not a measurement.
{"formula": "Ba2SrUO6", "space_group": "P2_1/c", "property": "lattice thermal conductivity", "of": {"temperature_K": 300}, "method": {"name": "the phonons' Boltzmann equation with three-phonon, four-phonon and isotope scattering, and wave-like tunnelling between branches, on forces from r²SCAN", "program": "The DFT code, phono3py 4.13 and FourPhonon 1.3, with our own scripts for the force constants", "known_error": "In our test of r²SCAN near 300 K on 7 crystals with such strongly damped phonons, it was typically a factor of 1.4 from the measured value, and mostly too low."}, "notes": ["The crystal is taken as perfectly ordered, and any mixing of its elements on one kind of site, as in a solid solution, would usually lower the conductivity, and greatly if their masses differ widely.", "The conductivity is a mean over directions, for the perfect lattice as it is at 0 K, whether or not that survives to this temperature.", "The force constants were fitted to the forces in 70 randomly displaced supercells, with Born charges found by perturbation theory with r²SCAN.", "The strongest bonds set the cubic forces' share, which says little of a loosely held atom.", "The carriers' medians are weighted by the heat that each mode carries, and that of the free path needn't be the product of the other two. These medians follow whichever modes still carry the heat, so more scattering can raise them.", "Branches are counted from the lowest at each wavevector.", "The phonons' mesh has 405 wavevectors, and a listed mode's share of the heat is that of all its equivalent wavevectors together. The modes nearest Γ also stand for the longer waves that the mesh misses, so their shares, and those of the lowest frequencies, depend on the mesh. The four-phonon rates are sampled at random, so the lifetime and share of a mode that is scattered mostly that way can be far off.", "Tunnelling between branches is in the conductivity, and is left out of the shares of the heat and of the medians.", "Wavevectors q are in the reciprocal axes of the conventional cell.", "The vibrations are calculated without spin–orbit coupling, which can shift them with such heavy atoms.", "The remaining notes are on the crystal's structure and ground state.", "Where empty 5f levels set the gap, that in r²SCAN can be far narrower than a hybrid functional's, and we haven't tested it against measurement.", "With spin–orbit coupling a gap in r²SCAN is usually too narrow, so it needn't be nearer the real one than the gap without."], "caution": "Some of these results are doubtful; see the notes after them.", "structure": {"cell": {"a": 6.254, "b": 6.301, "c": 10.81, "beta": 125.09}, "sites": [["Ba", "4e", 0.2578, 0.0336, 0.7491], ["Sr", "2a", 0, 0, 0], ["U", "2d", 0.5, 0, 0.5], ["O", "4e", 0.1845, 0.0302, 0.2732], ["O", "4e", 0.2782, 0.6914, 0.043], ["O", "4e", 0.3634, 0.2343, 0.0524]], "relaxed_in": "r²SCAN", "starting_structure": "a calculated one from the Materials Project"}, "values": {"conductivity_W_per_m_K": 1.7, "conductivity_by_axis_W_per_m_K": {"a": 1.8, "b": 1.6, "c": 1.8}, "principal_conductivities_W_per_m_K": [1.6, 1.7, 1.8], "isotopically_pure_conductivity_W_per_m_K": 1.7, "conductivity_in_100_nm_grains_W_per_m_K": 1.4, "conductivity_by_axis_within_one_100_nm_grain_W_per_m_K": {"a": 1.4, "b": 1.3, "c": 1.4}, "frequency_below_which_heat_is_carried_in_100_nm_grains_cm-1": {"50%": 47, "90%": 427}, "percent_of_heat_by_the_lowest_three_branches_in_100_nm_grains": 63, "lattice_thermal_diffusivity_mm2_per_s": 0.84, "isochoric_heat_capacity_MJ_per_m3_K": 2.04, "heat_carriers": {"median_free_path_nm": 21, "median_speed_km_per_s": 2.3, "median_lifetime_ps": 8.9, "percent_of_heat_capacity_that_carries_half_the_heat": 0.52}, "frequency_below_which_heat_is_carried_cm-1": {"50%": 41, "90%": 300}, "percent_of_heat_by_frequency_cm-1": {"0 to 50": 64, "50 to 100": 16, "100 to 150": 6, "150 to 200": 2, "200 to 250": 1, "250 to 300": 1, "300 to 350": 2, "350 to 400": 1, "400 to 450": 2, "450 to 500": 3, "over 500": 4}, "percent_of_heat_by_branch": {"1": 24, "2": 23, "3": 25, "4": 2, "5": 1, "6": 1, "7 to 60": 24}, "modes_that_carry_the_most_heat": [{"branch": 3, "at": "q = (1/9, 0, −1/5)", "equivalent_wavevectors": 2, "frequency_cm-1": 33, "speed_km_per_s": 4.7, "lifetime_ps": 25, "percent_of_heat": 4.4}, {"branch": 3, "at": "q = (0, 0, 1/5)", "equivalent_wavevectors": 2, "frequency_cm-1": 35, "speed_km_per_s": 4.5, "lifetime_ps": 22, "percent_of_heat": 3.6}, {"branch": 3, "at": "q = (1/9, 1/9, −1/5)", "equivalent_wavevectors": 4, "frequency_cm-1": 41, "speed_km_per_s": 4.3, "lifetime_ps": 14, "percent_of_heat": 3.3}, {"branch": 1, "at": "q = (0, 1/9, 0)", "equivalent_wavevectors": 2, "frequency_cm-1": 14, "speed_km_per_s": 2.3, "lifetime_ps": 80, "percent_of_heat": 3.0}, {"branch": 3, "at": "q = (0, 1/9, 0)", "equivalent_wavevectors": 2, "frequency_cm-1": 27, "speed_km_per_s": 4.3, "lifetime_ps": 20, "percent_of_heat": 2.6}, {"branch": 3, "at": "q = (0, 1/9, 1/5)", "equivalent_wavevectors": 4, "frequency_cm-1": 44, "speed_km_per_s": 4.3, "lifetime_ps": 9.9, "percent_of_heat": 2.4}, {"branch": 3, "at": "q = (1/9, 0, 0)", "equivalent_wavevectors": 2, "frequency_cm-1": 33, "speed_km_per_s": 4.4, "lifetime_ps": 12, "percent_of_heat": 2.0}, {"branch": 2, "at": "q = (0, 1/9, 0)", "equivalent_wavevectors": 2, "frequency_cm-1": 16, "speed_km_per_s": 2.7, "lifetime_ps": 41, "percent_of_heat": 2.0}], "heat_capacity_weighted_anharmonic_linewidth_percent_of_frequency": 4.3, "cubic_forces_at_classical_thermal_displacements_percent_of_harmonic": 15, "four_phonon_percent_of_heat_carrying_phonons_scattering": 17, "tunnelling_percent_of_conductivity": 19}, "ground_state": {"method": "r²SCAN", "program": "dft", "energy_above_hull_meV_per_atom": 0, "magnetic_order": "none"}, "notes_on_the_results": {"notes": ["The direction of the lowest principal value lies along b.", "The conductivity would be 18% higher without four-phonon scattering, and unchanged in the relaxation-time approximation.", "Our own correction for the longest sound waves, which phono3py's mesh samples poorly, gives 14% of the conductivity.", "The grains' walls are taken to scatter every phonon. The conductivity in grains includes 0.33 W/(m K) of tunnelling, which was calculated again with the walls' scattering added to the modes' widths. The values by axis within one grain include tunnelling.", "Tunnelling isn't calculated again for the mean values without four-phonon scattering and with one isotope of each element, but is held at 0.33 W/(m K).", "By the fitted force constants, the lowest optical mode at Γ is 64 cm⁻¹, with 53% of its kinetic energy on Ba, 34% on U and 12% on O; and the lowest mode of the waves that double the cell, at q = (0, 0, 1/2), is 43 cm⁻¹, with 44% of its kinetic energy on Ba, 28% on U, 17% on O and 12% on Sr. A mode can be low because its atoms are heavy, so these shares needn't show which atom is held most loosely.", "At 300 K its phonons are strongly damped. Heat then also shifts their frequencies, which is left out, and can change the value by a third or more.", "A separate calculation of its harmonic spectrum, by frozen waves, found no imaginary mode at its own wavevectors."]}, "run_times": {"this_property": ["Drawing of randomly displaced supercells: 2 s on 4 vCPUs (AMD EPYC).", "r²SCAN single point, 56 runs: from 10 s (80 atoms, 4 k-points) to 36 s (100 atoms, 6 k-points) on 16 vCPUs (AMD EPYC), summing to 17 min.", "r²SCAN single point, 18 runs: from 24 s (60 atoms, 4 k-points) to 36 s (80 atoms, 2 k-points) on 4 vCPUs (AMD EPYC), summing to 9.4 min.", "r²SCAN DFPT permittivity and Born charges with their ground state (20 atoms, 48 k-points, 128-point k-mesh for the field's response in a reduced basis): 3.8 min on 16 vCPUs (AMD EPYC).", "phono3py and FourPhonon, phonon Boltzmann transport with three-phonon scattering and randomly sampled four-phonon processes, after a fit of force constants to given forces (20 atoms, 405 three-phonon q-points): 6.9 min on 16 vCPUs (AMD EPYC).", "Together these used 8.1 vCPU-hours."]}}